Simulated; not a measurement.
{"formula": "Y2Ti2Ge2C", "space_group": "I4/mmm", "property": "optical response and colour of a metal", "method": {"name": "r²SCAN", "program": "dft", "known_error": "In our tests on 21 metals, its reflectance near 633 nm missed the measured one by 4 percentage points in the median, but by 19 to 28 in copper, TiN and AuAl₂, and in an earlier test by 38 in VN."}, "notes": ["The spectrum is that of independent particles, without local fields or spin–orbit coupling. The free electrons' damping isn't calculated, but taken as 0.1 eV. The transitions between bands are smeared by 0.1 eV, and their lifetimes, which would smooth peaks and dips, are left out.", "A reflectance is a flat surface's at normal incidence, and the colour is that of its mirror reflection in daylight. They and ε are means over polarisations. The film is free-standing and has that mean ε, and the sunlight is AM1.5G. The sphere is far smaller than the wavelength, and a value for a range is a mean over photon energy.", "These are the figures of the magnetic order that is given, and can change much with that order. The plasma energy and colour can be far off if the moments are false.", "The lowest plasmon is taken as the first energy at which ε₁ rises through zero with an ε₂ under 2, or under 5 if that zero is sharp. The strongest peak of energy loss can lie far higher. Over 8 eV ε₁ often grazes zero, so the plasmon can be many eV wide, and another zero could have counted. Its energy hasn't been tested against measurement.", "The remaining notes are on the crystal's structure and ground state.", "r²SCAN can give a metal moments that are too large, or that the real one lacks, and can choose the wrong order."], "values": {"unscreened_plasma_energy_of_free_electrons_eV": 2.22, "least_unscreened_plasma_energy_over_polarisations_eV": 2.15, "polarisation_of_plasmon_and_onset": "none, as they are those of the mean ε", "lowest_plasmon_eV": 16.5, "interband_onset_eV": null, "reflectance_percent": {"450 nm": 48, "550 nm": 51, "633 nm": 48, "650 nm": 48}, "permittivity_at_633_nm": {"ε1": 7.9, "ε2": 19}, "interband_ε2": {"0.5 eV": 23, "0.75 eV": 19, "1 eV": 20, "1.25 eV": 23, "1.5 eV": 21, "2 eV": 20, "3 eV": 12, "5 eV": 8.3}, "colour_CIELAB": {"L*": 76, "a*": -1, "b*": 2, "C*": 2}, "sunlight_absorbed_by_an_opaque_piece_percent": 51, "daylight_through_a_10_nm_film_percent": 24, "width_of_hyperbolic_range_eV": 0.0, "absorption_of_a_small_sphere_in_water_um2_per_um3": {"400 to 700 nm": 14, "700 to 1350 nm": 4.5}, "mean_interband_ε2_from_800_to_2500_nm": 21}, "structure": {"cell": {"a": 4.172, "c": 15.027}, "sites": [["Y", "4e", 0, 0, 0.1667], ["Ti", "4c", 0, 0.5, 0], ["Ge", "4e", 0, 0, 0.3737], ["C", "2a", 0, 0, 0]], "relaxed_in": "r²SCAN", "starting_structure": "a calculated one from the Alexandria database"}, "ground_state": {"method": "r²SCAN", "program": "dft", "energy_above_hull_meV_per_atom": 5, "magnetic_order": "ferromagnetic"}, "notes_on_the_results": {"notes": ["The free electrons' plasma energy is 2.22 eV (2.1 across c and 2.4 along c). The mean ε₁ first rises through zero at 0.38 eV, but with an ε₂ of 31 that is too damped to count as a plasmon. The lowest zero that is sharp, or has little loss, is the plasmon at 16.50 eV.", "Up to 8 eV, the mean ε₂ of the transitions between bands has local peaks of 23 at 1.2 eV and 9.5 at 6.1 eV. It is already over 1 at 0.3 eV, the lowest energy that is looked at, so no onset is given. A clear window, in which it stays under 1 just above the plasmon, is looked for only where the plasmon lies under 5 eV.", "At 633 nm, depending on the polarisation, it reflects 50% across c and 44% along c, a contrast of 6 points.", "The absorption of a small sphere of it in water has no strong, clear peak between 0.5 and 5 eV, but rises to 50 μm² per μm³ by 5 eV. The sphere's plasmon needs ε₁ near −3.5 and a small ε₂.", "From 5.10 eV to 5.77 eV, ε₁ is negative for one polarisation and positive for another, and that is the widest of several such stretches. But to count as hyperbolic it has to be larger in size than ε₂ in both, and no such range is 0.05 eV wide. Within that stretch it comes nearest at 5.26 eV, where ε is 0.91 + 8.2i across c and −0.91 + 8.3i along c."]}, "run_times": {"this_property": ["r²SCAN single point with independent-particle optics (7 atoms, 784 k-points, 59 empty bands, k·p interpolation between the k-points, spin-polarised): 20 min on 4 vCPUs (AMD EPYC)."]}}